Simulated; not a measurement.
{"formula": "Li2CuUS4", "space_group": "P2/m", "property": "band gap", "method": {"name": "HSE06, without phonons or spin–orbit coupling", "program": "dft", "known_error": "We have no test on such magnets, and in our tests on four magnetic dioxides of actinides HSE06 missed the measured gap by 0.3 eV on average."}, "notes": ["The least direct gap is taken within one spin.", "HSE06 with spin–orbit coupling isn't set up here for magnets.", "Spin–orbit coupling, which is left out, splits a partly filled f shell, and may change this gap markedly.", "Coordinates of k are in the reciprocal axes of the conventional cell.", "The remaining notes are on the crystal's structure and ground state.", "A partly filled 5f shell has several states in r²SCAN, and a calculation can end in one that is up to 0.1 eV per atom above the lowest, with another gap and another ranking of the magnetic orders.", "The ground state's moments on uranium are the spins alone, without the orbital moments that spin–orbit coupling brings. The real moments on uranium, and their order, may be quite different, or they may vanish.", "r²SCAN puts the filled 5f levels of uranium too high and the empty ones too low, which can close a gap, and then makes its magnetic order unreliable.", "r²SCAN can give a metal moments that are too large, or that the real one lacks, and can choose the wrong order."], "caution": "Some of these results are doubtful; see the notes after them.", "structure": {"cell": {"a": 6.07, "b": 3.925, "c": 6.463, "beta": 106.36}, "sites": [["Li", "1a", 0, 0, 0], ["Li", "1e", 0.5, 0.5, 0], ["Cu", "1f", 0, 0.5, 0.5], ["U", "1g", 0.5, 0, 0.5], ["S", "2m", 0.2533, 0, 0.7573], ["S", "2n", 0.2384, 0.5, 0.2679]], "relaxed_in": "r²SCAN", "starting_structure": "a calculated one from the Alexandria database"}, "values": {"band_gap_eV": 0.55, "gap_type": "indirect, but nearly direct", "valence_top_at": "zone-boundary point k = (0.5, 0.5, −0.5)", "conduction_bottom_at": "zone-boundary point k = (0, 0.5, 0)", "least_direct_gap_eV": 0.58, "least_direct_gap_at": "zone-boundary point k = (0.5, 0.5, −0.5)", "band_gap_with_spin_orbit_eV": null}, "ground_state": {"method": "r²SCAN", "program": "dft", "energy_above_hull_meV_per_atom": 73, "band_gap_eV": 0.0, "band_gap_with_spin_orbit_eV": 0.0, "magnetic_order": "ferromagnetic", "kind_of_order_is_decided_in_this_method": false}, "notes_on_the_results": {"notes": ["Both edges belong to the majority spin.", "HSE06's state is the lower of two that were found with the d or f orbitals filled differently, by 20 meV per atom.", "The structure was relaxed as a metal's, since r²SCAN leaves it no gap.", "The remaining notes are on the crystal's structure and ground state.", "The magnetic order is undecided, since the states that were compared may fill their orbitals differently."]}, "run_times": {"this_property": ["HSE06 single point with band energies, 3 runs (8 atoms, 120 k-points, bands at 8 k-points, spin-polarised): 14 to 16 min each on 16 vCPUs (Intel Xeon), summing to 45 min.", "PBEsol+U single point, 2 runs (8 atoms, 16 k-points, spin-polarised): 7 to 13 s each on 4 vCPUs (Intel Xeon).", "PBEsol+U search for the lowest filling of the orbitals (8 atoms, 16 k-points, spin-polarised, light settings): 23 s on 4 vCPUs (Intel Xeon).", "Together these used 12 vCPU-hours."]}}